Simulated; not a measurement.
{"formula": "MgZrN2", "space_group": "R-3m", "property": "phonon spectrum", "method": {"name": "harmonic phonons by finite displacements in r²SCAN", "program": "The DFT code for the forces and phonopy 4.13 for the interpolation, with our own scripts for the force constants and sums", "known_error": "In our tests of r²SCAN on insulators without moments, the highest optical frequency at Γ, without any longitudinal shift, was typically 1.3% from the measured one (91 crystals) and the entropy at 298 K 1.2% (62), with nine in ten within about 6 and 4%, but one soft polar mode was 30% too low."}, "notes": ["The force constants are from frozen waves at 8 distinct wavevectors, on a superlattice that is at least 12 Å across.", "The LO–TO splitting is from Born charges and ε∞ found by perturbation theory with r²SCAN.", "The optical frequencies at Γ are without the shift of the longitudinal modes.", "The sums over the modes are given whether or not the crystal survives to each temperature, and leave out anharmonicity and thermal expansion.", "An instability between the calculated wavevectors could be missed, as could a weak one to a uniform strain.", "The Debye temperature is that of a Debye spectrum with the same mean frequency, and can lie far from the usual one, which rests on the sound waves.", "The dispersion's lines are in the reciprocal axes of the conventional cell, and run from Γ up to the wave that doubles the primitive cell. A point with * is interpolated, which is least sure for the lowest branches, and can make a real mode imaginary. At ζ = 0 the longitudinal modes have their shift for that direction.", "Wavevectors q are in the reciprocal axes of the conventional cell.", "The remaining notes are on the crystal's structure and ground state.", "The gap in r²SCAN is typically 20 to 30% too narrow, by our tests."], "caution": "The crystal's structure or ground state is in some doubt; see the notes after the results.", "structure": {"cell": {"a": 3.214, "c": 15.383}, "sites": [["Mg", "3a", 0, 0, 0], ["Zr", "3b", 0, 0, 0.5], ["N", "6c", 0, 0, 0.2461]], "relaxed_in": "r²SCAN", "starting_structure": "a calculated one from the Alexandria database"}, "values": {"has_imaginary_modes": false, "highest_frequency_cm-1": 676, "optical_frequencies_at_gamma_cm-1": [164, 164, 291, 291, 328, 448, 468, 468, 642], "highest_longitudinal_frequency_at_gamma_cm-1": 676, "frequencies_at_zone_boundary_cm-1": {"q = (0, 0, 3/2)": [83, 83, 189, 189, 198, 284, 284, 378, 465, 465, 649, 666], "q = (0, 1/2, 1)": [117, 150, 238, 259, 314, 381, 402, 436, 450, 459, 570, 654], "q = (1/2, 0, 1/2)": [154, 159, 232, 298, 324, 343, 381, 452, 470, 532, 538, 643]}, "dispersion_cm-1": {"(ζ, 0, 0)": {"ζ = 0": [0, 0, 0, 164, 191, 291, 328, 448, 468, 468, 642, 676], "ζ = 3/8*": [142, 152, 226, 278, 323, 338, 365, 429, 473, 522, 555, 658], "ζ = 3/4": [134, 155, 209, 230, 262, 339, 349, 400, 463, 463, 620, 647], "ζ = 9/8*": [86, 143, 161, 194, 219, 307, 334, 396, 453, 460, 640, 661], "ζ = 3/2": [117, 150, 238, 259, 314, 381, 402, 436, 450, 459, 570, 654]}, "(ζ, ζ, 0)": {"ζ = 0": [0, 0, 0, 164, 191, 291, 328, 448, 468, 468, 642, 676], "ζ = 1/6*": [113, 170, 225, 247, 272, 347, 383, 404, 468, 504, 589, 658], "ζ = 1/4": [132, 223, 264, 266, 313, 332, 437, 458, 501, 504, 528, 642], "ζ = 1/3*": [127, 248, 249, 299, 322, 331, 441, 470, 489, 519, 525, 636], "ζ = 1/2": [117, 150, 238, 259, 314, 381, 402, 436, 450, 459, 570, 654]}, "(0, 0, ζ)": {"ζ = 0": [0, 0, 0, 164, 164, 291, 291, 437, 468, 468, 642, 663], "ζ = 3/8*": [32, 32, 71, 166, 166, 288, 288, 429, 469, 469, 644, 662], "ζ = 3/4*": [60, 60, 134, 173, 173, 285, 285, 409, 469, 469, 650, 661], "ζ = 9/8*": [78, 78, 180, 184, 184, 283, 283, 388, 467, 467, 651, 664], "ζ = 3/2": [83, 83, 189, 189, 198, 284, 284, 378, 465, 465, 649, 666]}}, "density_of_states": {"bin_width_cm-1": 40, "percent_of_modes": [0, 0, 2, 10, 5, 8, 8, 9, 8, 6, 8, 13, 6, 3, 3, 4, 7]}, "mean_frequency_cm-1": 367, "mean_frequency_by_element_cm-1": {"Mg": 280, "Zr": 215, "N": 486}, "debye_temperature_of_the_mean_frequency_K": 703, "widest_gap_cm-1": 0, "zero_point_energy_meV_per_atom": 68.2, "vibrational_free_energy_meV_per_atom": {"50 K": 68, "100 K": 67, "200 K": 61, "298 K": 47, "600 K": -31, "1000 K": -191}, "vibrational_entropy_J_per_K_mol_atoms": {"50 K": 0.5, "100 K": 3.0, "200 K": 10.1, "298 K": 16.9, "600 K": 31.9, "1000 K": 44.0}, "isochoric_heat_capacity_J_per_K_mol_atoms": {"50 K": 1.6, "100 K": 6.3, "200 K": 14.6, "298 K": 19.0, "600 K": 23.2, "1000 K": 24.3}, "isochoric_specific_heat_at_298_K_J_per_g_K": 0.529, "mean_on_site_force_constant_N_per_m": {"Mg": 122, "Zr": 309, "N": 204}, "rms_displacement_along_one_axis_at_298_K_Å": {"Mg": 0.075, "Zr": 0.056, "N": 0.062}, "rms_displacement_along_one_axis_at_0_K_Å": {"Mg": 0.052, "Zr": 0.032, "N": 0.052}, "rms_displacement_by_axis_at_298_K_Å": {"Mg": {"c": 0.067, "perpendicular to c": 0.078}, "Zr": {"c": 0.064, "perpendicular to c": 0.052}, "N": {"c": 0.063, "perpendicular to c": 0.062}}}, "ground_state": {"method": "r²SCAN", "program": "dft", "energy_above_hull_meV_per_atom": 11, "magnetic_order": "none"}, "notes_on_the_results": {"notes": ["The zone's boundary is listed only where a wave doubles the cell. The softest mode there has 94% of its kinetic energy on Zr, and moves the atoms mostly perpendicular to c. Zr moves furthest.", "The spectrum has no gap wider than 6 cm⁻¹.", "The remaining notes are on the crystal's structure and ground state.", "The crystal lies 11 meV per atom above another structure of this formula, one from the Materials Project in space group I4_1/amd."]}, "run_times": {"this_property": ["r²SCAN single point, 19 runs: from 6 s (4 atoms, 512 k-points) to 25 s (8 atoms, 256 k-points) on 4 vCPUs (AMD EPYC), summing to 5.3 min.", "r²SCAN single point, 15 runs (16 atoms, 128 k-points): 9 to 17 s each on 16 vCPUs (AMD EPYC), summing to 3.1 min.", "r²SCAN DFPT permittivity and Born charges with their ground state (4 atoms, 338 k-points, further k-points of its own for the field's response): 17 s on 4 vCPUs (AMD EPYC).", "phonopy, phonon spectrum and thermal properties from given force constants (4 atoms): 2 s on 4 vCPUs (Intel Xeon).", "phonopy, phonon density of states from given force constants (4 atoms): 2 s on 4 vCPUs (Intel Xeon).", "phonopy, phonon dispersion from given force constants (4 atoms): 1 s on 4 vCPUs (Intel Xeon).", "Together these used 73 vCPU-minutes."]}}